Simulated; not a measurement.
{"reaction": "AuCl(thf) → AuCl + THF", "what": "Loss of thf from chloro(tetrahydrofuran)gold as a neutral molecule, in the gas", "ligands": {"thf": "tetrahydrofuran"}, "about": "Each species is calculated as one uncharged molecule in vacuum, in its lowest form found, whatever its form in a real solid, liquid or vapour. Molecules are chosen to fill series, and some have never been made.", "series": ["Loss of thf from MCl(thf) as a neutral molecule, in the gas", "Loss of L from AuClL as a neutral molecule, in the gas"], "method": {"program": "The DFT code, in Gaussian basis sets, with all electrons and scalar relativity (X2C).", "structures": "Shapes, conformers and spins were searched with the learned potential OrbMol-v2. The lowest few of each spin were then relaxed in PBE0-D3(BJ), which also gave the harmonic vibrations. That used x2c-TZVPPall on C and H, and the energies' basis on other atoms.", "energies": "Single points on those structures, each with a search for lower electronic states, in x2c-TZVPPall (quadruple zeta from K on) with added diffuse functions, and with no counterpoise correction. Open shells are unrestricted, and so is a singlet where that lowers it. Each species has the spin that is lowest in ωB97M-V, which is the main method. ωB97M(2) is a double hybrid. Its second-order term can fail badly for a partly filled d shell, above all in the first row.", "CCSD(T)": "On restricted Hartree–Fock orbitals, in x2c-TZVPPall, plus MP2's change on going to x2c-QZVPPall with added diffuse functions. Hf to Hg instead have cc-pwCVTZ-PP and cc-pwCVQZ-PP, with core potentials. The valence is correlated, with any shells just under it, and the rest is frozen. It isn't extrapolated to a complete basis.", "thermal_terms": "An ideal gas at 1 bar, of rigid rotors with PBE0-D3(BJ)'s unscaled harmonic vibrations. The entropy of modes under about 100 cm⁻¹ is damped by Grimme's formula. Only one conformer counts, so entropies and free energies of floppy molecules are rough. All the methods share these terms, and the spin–orbit shift.", "charges_and_bond_orders": "Intrinsic charges and spin populations come from the DFT code's own form of intrinsic atomic orbitals, and bond orders are Wiberg–Mayer indices in similar orbitals.", "spin_orbit_coupling": "Its shift is that of self-consistent two-component PBE0, in a triple-zeta basis with spin–orbit core potentials on heavy atoms. A light degenerate radical has its first-order lowering instead, and a free F, Cl or Br atom has its hydride's shift plus that lowering (an atom's from the DFT code's built-in PBE atom)."}, "check_against_measurements": "On 25 measured binding enthalpies of neutral ligands (mostly CO on transition metals, and amines and ethers on group 13), ωB97M-V is off by a mean of 13 kJ/mol (12%), and misses the marks that were set beforehand. Its changes between like molecules are 52% off, and 23 of the 27 clear ones have the right sign. The other methods' mean errors are PBE0-D3(BJ) 14% (a miss), r²SCAN-D4 17% (a miss), ωB97M(2) 27% (a miss), CCSD(T) 9.9% on 18. CCSD(T)'s leaves out 2 cases with a free Cu atom or opposed spins, withheld by a rule made after this check showed that such values can be far off.", "check_of_the_search": "Of 139 random reactions that were searched again, with 2.5 times the effort and other random starts, 0 of 263 species and 2 of 32 saddles came out over 4 kJ/mol lower. The largest fall in a barrier was 41 kJ/mol (13%). The reaction enthalpies moved by a mean of 0.1 kJ/mol (0.04%). That leaves out 1 whose repeat hadn't ended.", "products_less_reactants": {"enthalpy_at_298_K_kJ_per_mol": {"ωB97M-V": 131.3, "PBE0-D3(BJ)": 132.1, "r²SCAN-D4": 145.6, "ωB97M(2)": 145.0, "CCSD(T)": 142.0}, "agreement": "The 5 values agree on its sign. They span 14 kJ/mol, or 11% of ωB97M-V's.", "its_parts_kJ_per_mol": {"ωB97M-V electronic energy": 136.1, "spin–orbit shift": 2.1, "PBE0-D3(BJ) zero-point energy": -6.6, "heating to 298 K": -0.2}, "PBE0-D3(BJ)_entropy_at_298_K_J_per_mol_K": 150, "ωB97M-V_Gibbs_energy_at_1_bar_kJ_per_mol": {"298 K": 86, "500 K": 54, "700 K": 23}, "D3(BJ)_dispersion's_part_of_PBE0's_value_kJ_per_mol": 10.2}, "the_broken_bond_in_PBE0-D3(BJ)": {"ligand": "thf", "distances_Å": {"Au–O": 2.099}, "bond_order": 0.25, "relaxed_force_constant_N_per_m": 152, "ligand's_intrinsic_charge_e": 0.16, "ligand's_Bader_charge_e": 0.14, "electronic_energy_to_part_the_unrelaxed_fragments_kJ_per_mol": 141, "their_relaxation_afterwards_kJ_per_mol": {"the rest": 0, "the ligand": -4}}, "ceilings_on_the_rate": {"method": "A rough ceiling, as no path was searched: the equilibrium constant, times the rate at which the two products would rejoin if every collision of hard spheres 5 Å across did so, and at most kT/h. A barrier to rejoining, a change of spin or the need to line up makes the real rate lower, perhaps by powers of ten. It's the forward rate alone, in the high-pressure limit, so a small molecule at a reactor's pressure can be far slower, and a surface far faster. The rates aren't checked against measurements, and an error of 10 kJ/mol changes one 8-fold at 300 °C. The methods share their entropies, whose error can be tenfold too, and isn't in the spread.", "200 °C": {"log10_of_the_rate_per_s": {"ωB97M-V": 3.2, "PBE0-D3(BJ)": 3.1, "r²SCAN-D4": 1.7, "ωB97M(2)": 1.7, "CCSD(T)": 2.1}, "spread_across_methods_in_powers_of_ten": 1.6, "in_ωB97M-V": {"set_by": "the products' parting", "ΔH_kJ_per_mol": 129, "log10_of_the_prefactor_of_exp(−ΔH/RT)_per_s": 17.5}}, "300 °C": {"log10_of_the_rate_per_s": {"ωB97M-V": 5.8, "PBE0-D3(BJ)": 5.7, "r²SCAN-D4": 4.5, "ωB97M(2)": 4.5, "CCSD(T)": 4.8}, "spread_across_methods_in_powers_of_ten": 1.3, "in_ωB97M-V": {"set_by": "the products' parting", "ΔH_kJ_per_mol": 128, "log10_of_the_prefactor_of_exp(−ΔH/RT)_per_s": 17.5}}, "400 °C": {"log10_of_the_rate_per_s": {"ωB97M-V": 7.5, "PBE0-D3(BJ)": 7.5, "r²SCAN-D4": 6.4, "ωB97M(2)": 6.5, "CCSD(T)": 6.7}, "spread_across_methods_in_powers_of_ten": 1.1, "in_ωB97M-V": {"set_by": "the products' parting", "ΔH_kJ_per_mol": 127, "log10_of_the_prefactor_of_exp(−ΔH/RT)_per_s": 17.4}}}, "species": [{"species": "AuCl(thf)", "name": "chloro(tetrahydrofuran)gold", "formula": "C4H8AuClO", "spin": "singlet", "starts_relaxed": {"by the learned potential": 40, "by DFT, until clearly higher": 2}, "in_PBE0-D3(BJ)": {"bonds_to_the_centre": [{"ligand": "Cl", "count": 1, "distances_Å": {"Au–Cl": 2.21}, "bond_order": 0.68, "relaxed_force_constant_N_per_m": 264, "ligand's_intrinsic_charge_e": -0.53}, {"ligand": "thf", "count": 1, "distances_Å": {"Au–O": 2.099}, "bond_order": 0.25, "relaxed_force_constant_N_per_m": 152, "ligand's_intrinsic_charge_e": 0.16}], "angles_degrees": {"Cl–Au–O": [180]}, "centre's_charge_e": {"intrinsic": 0.36, "Bader": 0.33}, "dipole_moment_D": 9.06, "highest_filled_level_eV": -6.85, "orbital_gap_eV": 5.98, "zero_point_energy_kJ_per_mol": 316.2, "entropy_at_298_K_J_per_mol_K": 399, "strongest_harmonic_infrared_bands_[cm⁻¹,km/mol]": [[388, 26], [941, 120], [1092, 55], [3059, 35], [3162, 23]], "atoms_Å": "Au 0.000 0.000 0.000; Cl 2.094 -0.671 0.221; C -3.816 2.082 -0.212; C -4.307 0.646 0.064; C -3.039 -0.134 0.382; O -1.988 0.634 -0.227; C -2.312 2.015 0.006; H -4.041 2.374 -1.237; H -4.275 2.814 0.452; H -4.803 0.235 -0.814; H -5.009 0.601 0.895; H -2.851 -0.195 1.457; H -2.995 -1.132 -0.049; H -2.031 2.275 1.031; H -1.721 2.605 -0.690"}}, {"species": "AuCl", "name": "gold monochloride", "formula": "AuCl", "spin": "singlet", "spins_tried": ["singlet", "triplet"], "starts_relaxed": {"by the learned potential": 14, "by DFT, until clearly higher": 2}, "in_PBE0-D3(BJ)": {"bonds_to_the_centre": [{"ligand": "Cl", "count": 1, "distances_Å": {"Au–Cl": 2.212}, "bond_order": 0.87, "relaxed_force_constant_N_per_m": 243, "ligand's_intrinsic_charge_e": -0.42}], "centre's_charge_e": {"intrinsic": 0.42, "Bader": 0.36}, "dipole_moment_D": 3.75, "highest_filled_level_eV": -8.01, "orbital_gap_eV": 4.24, "zero_point_energy_kJ_per_mol": 2.2, "entropy_at_298_K_J_per_mol_K": 252, "strongest_harmonic_infrared_bands_[cm⁻¹,km/mol]": [[371, 10]], "atoms_Å": "Au 0.000 0.000 0.000; Cl 0.393 0.899 1.983"}}, {"species": "THF", "name": "tetrahydrofuran", "formula": "C4H8O", "smiles": "C1CCOC1", "spin": "singlet"}], "run_times": ["search over shapes, conformers and spins, with the learned potential OrbMol-v2, 3 runs (2 to 15 atoms): 10 to 70 s each on 4 vCPUs (AMD EPYC).", "PBE0-D3(BJ) relaxations and vibrations, in the DFT code (15 atoms): 330 s on 8 vCPUs (AMD EPYC).", "single points in four functionals, with PBE0's charges and bond orders, in the DFT code (15 atoms): 144 s on 8 vCPUs (AMD EPYC).", "PBE0-D3(BJ) relaxations and vibrations, in the DFT code, 2 runs (2 to 13 atoms): 22 to 69 s each on 4 vCPUs (AMD EPYC).", "single points in four functionals, with PBE0's charges and bond orders, in the DFT code, 2 runs (2 to 13 atoms): 46 to 54 s each on 4 vCPUs (AMD EPYC).", "PBE0 single points without and with spin–orbit coupling, in the DFT code (15 atoms): 14 s on 8 vCPUs (AMD EPYC).", "CCSD(T) in a triple-zeta basis, and MP2 in a quadruple-zeta one, in the DFT code, 2 runs (13 to 15 atoms): 18 to 386 s each on 16 vCPUs (AMD EPYC).", "PBE0 single points without and with spin–orbit coupling, in the DFT code, 2 runs (2 to 13 atoms): 5 s each on 4 vCPUs (AMD EPYC).", "CCSD(T) in a triple-zeta basis, and MP2 in a quadruple-zeta one, in the DFT code (2 atoms): 7 s on 8 vCPUs (AMD EPYC).", "PBE0-D3(BJ) single points of the two unrelaxed fragments, in the DFT code (2 atoms): 18 s on 4 vCPUs (AMD EPYC)."]}